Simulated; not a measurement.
{"formula": "V2FeRh", "space_group": "P4/mmm", "property": "relaxed structure and formation energy", "method": {"name": "r²SCAN", "program": "dft", "known_error": "On magnetic metals in our tests, it missed measured formation enthalpies by 0.08 eV per atom and volumes by 2% on average. Its competing phases and elements may have used any of our builds. Put on one zero, their energies agreed within 0.13 meV per atom in nine of ten, but about one magnetic run in fifty ended in another state."}, "notes": ["A learned potential took the relaxation's first steps, and DFT finished it. No distortion of lower symmetry was looked for, except any that an order of spins or orbitals brings, so the crystal may be unstable against one.", "The hull is built from a list of measured and predicted phases of these elements, in the same method. Most of those were relaxed by a learned potential and then loosely by DFT, which in a few left the potential's cell as it was.", "In our tests the cohesive energies of 22 transition metals missed by 0.4 eV per atom on average, and a compound carries its elements' errors in proportion.", "The states at the Fermi level are averaged over about 0.1 eV.", "The formation energy is relative to bcc V, ferromagnetic bcc Fe and fcc Rh.", "Our list of phases has no other structure of this formula, so none was compared.", "r²SCAN puts the magnetic metals Cr, Fe and Co too low in energy beside many of their compounds, so one that has been made can seem unstable, most of all where that element is among its competing phases. In our tests, the formation energies of CoSb, Co₂P, Zr₂Co, HfCo₂, FeGe, FeSi and Cr₃Si lay about 0.1 to 0.2 eV per atom above measured ones, but those of Pt's alloys with Cr or Fe (CrPt₃, FePt, FePt₃ and Fe₃Pt) lay about as far below.", "r²SCAN can give a metal moments that are too large, or that the real one lacks, and can choose the wrong order."], "values": {"formation_energy_eV_per_atom": -0.187, "energy_above_hull_meV_per_atom": 121, "cohesive_energy_eV_per_atom": 5.05, "band_gap_eV": 0.0, "states_at_fermi_level_per_eV_per_atom": 0.9, "unenhanced_sommerfeld_coefficient_mJ_per_K2_per_mol_of_atoms": 2.13, "density_g_per_cm3": 8.19, "volume_Å3_per_atom": 13.2, "magnetic_order": "ferrimagnetic", "kind_of_order_is_decided_in_this_method": true, "net_moment_μB_per_formula_unit": 0.84, "dimensions_of_bonding": 3, "is_polar": false, "nearest_neighbours_Å": {"V–Fe": 2.52, "V–Rh": 2.64}, "neighbours": {"V": "4 Fe at 2.52 Å, 4 Rh at 2.64 Å and 6 V (1 at 2.89, 4 at 2.93 and 1 at 3.28 Å)", "Fe": "8 V at 2.52 Å and 4 Fe at 2.93 Å", "Rh": "8 V at 2.64 Å and 4 Rh at 2.93 Å"}, "shortest_distances_of_other_pairs_Å": {"Fe–Rh": 3.09}, "lowest_mixture_of_other_formulas": [{"formula": "VFe3", "space_group": "Immm", "share_of_atoms": 0.333, "formation_energy_eV_per_atom": -0.115, "structure_is_from": "our own calculations"}, {"formula": "V3Rh", "space_group": "Pm-3n", "share_of_atoms": 0.333, "formation_energy_eV_per_atom": -0.365, "structure_is_from": "the Materials Project"}, {"formula": "VRh", "space_group": "Cmmm", "share_of_atoms": 0.333, "formation_energy_eV_per_atom": -0.442, "structure_is_from": "the Materials Project"}], "energy_above_that_mixture_meV_per_atom": 121}, "structure": {"cell": {"a": 2.926, "c": 6.171}, "sites": [["V", "2g", 0, 0, 0.2344], ["Fe", "1c", 0.5, 0.5, 0], ["Rh", "1d", 0.5, 0.5, 0.5]], "relaxed_in": "r²SCAN", "before_relaxation": {"source": "a calculated one from the Alexandria database", "space_group": "P4/mmm", "cell": {"a": 2.733, "c": 6.829}, "sites": [["V", "2g", 0, 0, 0.2274], ["Fe", "1c", 0.5, 0.5, 0], ["Rh", "1d", 0.5, 0.5, 0.5]]}}, "run_times": {"relaxation_and_ground_state": ["The learned potential PET-OMat, first guess at the structure, which DFT may not use (4 atoms): 9 s on 4 vCPUs (Intel Xeon).", "r²SCAN single point, 4 runs (4 atoms, spin-polarised): from 8 s (196 k-points) to 73 s (512 k-points, light settings) on 4 vCPUs (AMD EPYC), summing to 1.8 min.", "r²SCAN relaxation, 2 runs (4 atoms, spin-polarised): 13 s (648 k-points, 5 steps) and 23 s (726 k-points, 10 steps) on 4 vCPUs (AMD EPYC).", "r²SCAN relaxation, 2 runs (spin-polarised): 15 s (4 atoms, 4,046 k-points, 5 steps) and 16 s (8 atoms, 360 k-points, 7 steps) on 16 vCPUs (AMD EPYC).", "r²SCAN single point, 22 runs (light settings): from 5 s (4 atoms, 576 k-points) to 26 s (8 atoms, 288 k-points, spin-polarised) on 4 vCPUs (AMD EPYC), summing to 5.5 min.", "r²SCAN single point (8 atoms, 864 k-points, spin-polarised): 10 s on 16 vCPUs (AMD EPYC).", "r²SCAN single point with band energies (4 atoms, 4,046 k-points, bands at 364 k-points, spin-polarised): 10 s on 16 vCPUs (AMD EPYC).", "Together these used 45 vCPU-minutes."]}}